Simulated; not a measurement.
{"material": "amorphous Zr₆₃Al₂₂Si₈Hf₇ oxide", "nominal_atomic_percent": {"Al": 7.61, "Hf": 2.42, "O": 65.4, "Si": 2.77, "Zr": 21.8}, "how_its_cells_were_made": "The learned potential PET-MAD-S 1.6 cooled 6 melts of about 101 atoms (starting temperature 3500 to 4200 K) at 76 to 91 K/ps, with its pressure corrected to DFT's, to 45% of their starting temperature, and then to 300 K in a few ps. VASP, in r²SCAN+rVV10 without spin, then relaxed each glass's atoms and volume at 0 K. Springs kept the hot anions from pairing. So fast a quench leaves more disorder than a real glass has, and the composition may really crystallise or unmix.", "cell": "Number 2 of 6. One cell's values scatter about the glass's.", "atoms_in_the_cell": {"Al": 8, "Hf": 3, "O": 66, "Si": 2, "Zr": 22}, "structure": {"method": "A learned potential's quench, last relaxed in r²SCAN+rVV10 by our DFT code.", "cubic_cell_side_angstrom": 10.678, "positions_angstrom": {"Al": [[0.51, 10.48, 7.42], [6.78, 0.85, 3.97], [8.25, 9.2, 2.31], [2.36, 2.24, 6.41], [0.65, 3.96, 10.67], [7.59, 7.26, 0.09], [8.23, 4.72, 1.93], [3.32, 4.5, 5.11]], "Hf": [[10.22, 9.71, 10.24], [7.14, 4.64, 8.06], [8.65, 6.49, 4.78]], "O": [[4.93, 5.27, 4.9], [4.19, 2.51, 0.74], [7.67, 3.08, 9.25], [7.57, 5.23, 3.48], [10.25, 4.09, 9.33], [7.68, 0.82, 5.63], [3.96, 8.06, 4.8], [2.75, 6.17, 8.78], [0.92, 1.24, 6.38], [9.36, 7.83, 6.03], [9.81, 10.35, 6.14], [10.65, 8.86, 8.32], [8.28, 8.19, 3.76], [10.51, 1.79, 3.57], [1.28, 10.09, 0.64], [3.59, 10.62, 4.28], [0.03, 2.38, 0.53], [7.91, 6.16, 9.17], [2.47, 5.12, 3.54], [7.5, 8.8, 7.51], [2.72, 6.03, 5.98], [10.61, 6.36, 3.68], [7.76, 2.46, 3.7], [9.08, 0.56, 0.44], [3.55, 0.37, 9.82], [0.23, 6.32, 7.79], [3.41, 8.39, 0.25], [0.56, 0.7, 9.16], [2.23, 3.37, 10.13], [2.51, 2.87, 4.72], [6.7, 3.66, 6.3], [5.38, 9.04, 9.6], [8.24, 0.1, 3.06], [1.16, 5.13, 1.2], [4.71, 3.67, 2.89], [7.07, 8.93, 1.02], [2.12, 9.68, 7.63], [4.14, 5.08, 10.53], [5.36, 5.74, 8.0], [4.06, 8.05, 7.64], [6.83, 7.1, 5.61], [9.77, 8.75, 1.52], [3.64, 1.14, 7.0], [9.46, 2.61, 7.33], [0.83, 7.75, 10.67], [1.71, 3.55, 7.53], [6.08, 9.83, 4.68], [1.77, 7.95, 2.34], [8.66, 5.43, 6.79], [2.14, 2.65, 2.14], [4.8, 8.84, 2.56], [1.22, 8.13, 5.66], [3.94, 3.58, 6.61], [5.99, 6.64, 0.19], [5.93, 0.32, 7.83], [5.25, 3.16, 8.74], [8.61, 8.43, 9.81], [5.39, 1.94, 4.75], [10.57, 3.87, 5.25], [8.69, 6.23, 1.12], [7.49, 3.31, 1.2], [3.3, 0.28, 1.68], [9.73, 3.96, 2.35], [5.68, 0.79, 2.49], [6.31, 0.69, 10.53], [8.85, 0.24, 8.67]], "Si": [[1.95, 8.61, 0.85], [4.61, 9.39, 4.06]], "Zr": [[10.56, 4.37, 7.27], [2.03, 7.15, 4.28], [6.03, 2.6, 10.61], [4.55, 7.03, 9.66], [5.02, 9.97, 0.96], [9.52, 2.01, 9.4], [7.99, 9.39, 5.65], [4.01, 10.13, 8.16], [9.11, 7.38, 7.98], [6.26, 3.83, 4.23], [9.08, 1.84, 2.12], [10.58, 6.87, 1.69], [3.41, 4.29, 8.57], [0.76, 3.73, 3.45], [2.21, 1.33, 0.27], [1.8, 7.62, 7.51], [3.86, 1.6, 3.14], [9.66, 1.61, 5.54], [5.0, 6.83, 6.17], [7.19, 10.0, 9.2], [5.5, 2.03, 6.83], [3.3, 4.28, 1.45]]}}, "density": {"method": "The volume that VASP's r²SCAN+rVV10 gave after the learned potential's quench.", "known_error": "It was 4% from the measured density (root mean square) in 45 oxide glasses and dense films.", "g_per_cm3": 5.28}, "thermal_conductivity": {"method": "Calculated by the harmonic theory of Allen and Feldman, in r²SCAN+rVV10 without spin, by our plane-wave PAW DFT code. That relaxed the cell's atoms again at its volume, to 0.003 eV/Å, and found its force constants by perturbation theory, at 500 eV and Γ. They were interpolated to 4×4×4 wavevectors, with the long-ranged forces of the Born charges. A mode's diffusivity sums its couplings to the others by the heat flux, and we gave that sum's delta function a Gaussian's standard deviation of 1.2 meV, which is four spacings of the lower half of the modes. The modes have Bose–Einstein statistics, and the structure is frozen at every temperature. Anharmonicity, the long free paths of sound waves, any electrons' heat and a film's interfaces are left out.", "known_error": "It usually reads low, and it failed its check on films. For about 55 bulk oxide glasses at room temperature, it gave a median 0.8 of the measured value, and 0.65 to 1.1 for eight in ten. About a quarter of those were measured as diffusivities, which we multiplied by our own heat capacities. For 19 oxide and nitride films the median was 0.8 too, but that range was 0.5 to 1.6, and it predicted the changes between one laboratory's films no better than assuming none. In–Zn and In–Ga–Zn oxides read 0.45 to 0.75, and no oxide of Hf or Zr could be checked. Other temperatures are nearly unchecked, and the cold values can be much lower still, as Si₃N₄'s was at 100 K.", "cautions": ["Some of these results are doubtful; see the notes after them."], "at_300_k_w_per_m_k": 0.996, "along_x_y_and_z_at_300_k_w_per_m_k": [0.993, 0.962, 1.03], "by_temperature_w_per_m_k": {"100 K": 0.463, "150 K": 0.666, "200 K": 0.815, "250 K": 0.921, "300 K": 0.996, "400 K": 1.09, "500 K": 1.14, "600 K": 1.17}, "notes_on_the_results": {"cautions": ["In this cell, some interpolated modes away from Γ are imaginary, and are left out."]}}, "dielectric_response": {"method": "Perturbation theory in r²SCAN+rVV10 by our DFT code, on a shifted 2×2×2 mesh, with the ions' part from the harmonic modes at Γ. One soft mode can dominate that part in a cell.", "known_error": "These weren't themselves checked against measurements. In 356 oxide cells both constants were a median 2% above those of a method in VASP, whose static constant erred by about 25% against measured oxides. That one was 1.6 to 1.8 times too high for five of nine films with much La or Zr, and only 0.4 to 0.6 of the four highest measured constants, those of Nb₂O₅, SrTa₂O₆, LaLuO₃ and a bismuth borate.", "electronic_dielectric_constant": 4.17, "static_dielectric_constant": 18.9, "mean_born_charges_e": {"Al": 3.01, "Hf": 4.97, "O": -2.37, "Si": 3.57, "Zr": 5.01}}, "run_times": ["r²SCAN+rVV10 relaxation, perturbation theory with a field and Allen–Feldman sums in our DFT code (101 atoms): 512 s on 16 vCPUs (AMD EPYC)."]}